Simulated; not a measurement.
{"formula": "ScV2Al4", "space_group": "I4/mmm", "property": "orbital make-up of the electronic states", "method": {"name": "r²SCAN, with Löwdin's projections of the states", "program": "our DFT code", "known_error": "In our tests on 61 crystals, our DFT code and VASP agreed within 0.05 eV on a centre and 1 point on a share nine times in ten, but another choice of orbitals often changes a share by 10 to 60% of itself, and typically moves a centre by 0.1 eV, or by 0.3 for an early metal's d and 0.7 for a metal's p."}, "notes": ["Our DFT code projects the states on free atoms' orbitals, made orthogonal by Löwdin's method, and our own script averages over energy, so counts and shares are approximate.", "A shell's centre is the mean energy of the middle 80% of its filled states, over all its element's atoms, and its marks are the means around their 10% and 90% points. Its count includes its share of the bonds, so a formally empty shell has one too.", "Energies are from the Fermi level, and states are counted down to −17 eV. A shell may have gaps between its marks, so its centre is a mean and needn't be a level. Weight in a distant band can pull a mark far out, and the centre too.", "Densities of states are of both spins, and are converged to about 5%, except beside narrow peaks and in dips. Those at the Fermi level are averaged over about 0.1 eV, so beside a steep edge they take in its tail.", "The rest of the states lies in shells that aren't named, such as most elements' outer s, or in no orbital, as between the atoms. Most metals' empty p shells aren't projected on, so their neighbours' counts and shares take in part of that weight.", "The d shell of Sc is wide enough to take in part of the neighbours' states, so its weight in the filled states and at the Fermi level can be too high."], "caution": "The crystal's structure or ground state is in some doubt; see the notes after the results.", "structure": {"cell": {"a": 6.597, "c": 5.211}, "sites": [["Sc", "2a", 0, 0, 0], ["V", "4d", 0, 0.5, 0.25], ["Al", "8h", 0.3015, 0.3015, 0]], "relaxed_in": "r²SCAN", "starting_structure": "a calculated one, made by putting other elements into a structure from the Materials Project or the Crystallography Open Database and relaxing it with the learned potential PET-OMat"}, "values": {"filled_shells": {"Sc 3d": {"electrons_per_atom": 1.9, "centre_eV": -1.68, "lower_mark_eV": -5.2, "upper_mark_eV": -0.2}, "V 3d": {"electrons_per_atom": 4.0, "centre_eV": -1.48, "lower_mark_eV": -3.5, "upper_mark_eV": -0.5}, "Al 3p": {"electrons_per_atom": 2.4, "centre_eV": -3.08, "lower_mark_eV": -6.7, "upper_mark_eV": -0.9}}, "states_at_the_fermi_level_per_eV_per_atom": 0.36, "mean_states_per_eV_per_atom_in_ranges_from_the_fermi_level": {"−1.5 to 0 eV": 0.79, "−0.3 to 0 eV": 0.47, "0 to 0.3 eV": 0.34, "0 to 1.5 eV": 0.53}, "shares_at_the_fermi_level_percent": {"V 3d": 40, "Sc 3d": 30, "Al 3p": 22, "the rest": 8}, "states_at_the_fermi_level_per_eV_per_atom_of_its_element": {"Sc 3d": 0.74, "V 3d": 0.51, "Al 3p": 0.14}}, "ground_state": {"method": "r²SCAN", "program": "our DFT code", "energy_above_hull_meV_per_atom": 0, "magnetic_order": "antiferromagnetic"}, "notes_on_the_results": {"notes": ["Within 1.5 eV of the Fermi level the density of states, per eV and atom and averaged over about 0.1 eV, is highest (1.25) at −1.10 eV. It stays above half of that from −1.73 to −0.63 eV, which reaches beyond those 1.5 eV. Within 1.5 eV of the Fermi level it is lowest (0.26) at +0.35 eV.", "The remaining notes are on the crystal's structure and ground state.", "Only some starts reach its moments, and DFT often gives such a metal moments that the real one lacks, so this one's may not be real."]}, "run_times": {"this_property": ["Our DFT code, r²SCAN single point with density of states (14 atoms, 252 k-points, 1,300-point k-mesh for the density of states, spin-polarised): 24 s on 16 vCPUs (AMD EPYC)."]}}